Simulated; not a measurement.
{"material": "amorphous Ge₃₈Ga₂₉Se₃₃", "nominal_atomic_percent": {"Ga": 29.0, "Ge": 38.0, "Se": 33.0}, "how_its_cells_were_made": "A learned potential (a NEP) cooled 6 melts of about 100 atoms (starting temperature 1200 K) at 0.7 K/ps, under 0.3 GPa, and another, PET-MAD, annealed them. VASP, in r²SCAN+rVV10 without spin, then relaxed each glass's atoms and volume at 0 K. The melts were cooled under a load, which was chosen to bring six trial glasses near their measured densities. So fast a quench leaves more disorder than a real glass has, and the composition may really crystallise or unmix.", "cell": "Number 3 of 6. One cell's values scatter about the glass's.", "atoms_in_the_cell": {"Ga": 28, "Ge": 37, "Se": 32}, "structure": {"method": "A learned potential's quench, last relaxed in r²SCAN+rVV10 by our DFT code.", "cubic_cell_side_angstrom": 13.292, "positions_angstrom": {"Ga": [[5.24, 12.07, 1.06], [8.03, 6.88, 9.72], [11.34, 6.13, 5.86], [11.99, 12.11, 3.96], [10.13, 6.44, 12.64], [1.46, 0.17, 6.55], [10.33, 8.26, 2.81], [10.1, 9.73, 6.29], [8.69, 10.55, 0.33], [4.91, 5.16, 7.18], [0.52, 6.71, 2.92], [2.19, 2.1, 4.99], [2.89, 8.32, 9.05], [6.5, 2.98, 5.36], [11.35, 12.99, 8.88], [2.74, 6.19, 0.7], [1.09, 9.32, 6.08], [5.55, 10.62, 10.91], [4.0, 0.12, 6.98], [8.18, 13.04, 10.64], [7.71, 6.63, 4.96], [3.58, 9.15, 2.7], [11.61, 13.08, 12.95], [12.53, 7.17, 9.43], [11.66, 1.95, 5.82], [11.95, 2.45, 2.54], [0.34, 10.92, 9.52], [8.16, 0.94, 2.58]], "Ge": [[12.56, 5.7, 12.98], [12.46, 0.06, 1.93], [12.79, 12.74, 10.86], [5.89, 4.74, 1.95], [4.73, 2.49, 1.62], [13.1, 7.31, 7.05], [1.54, 0.23, 1.25], [9.49, 3.05, 2.49], [5.08, 11.0, 3.28], [0.06, 5.29, 10.71], [4.84, 1.8, 8.58], [2.44, 11.91, 8.6], [6.86, 1.26, 11.94], [3.64, 2.77, 12.74], [3.14, 1.15, 2.98], [8.06, 4.37, 9.53], [7.43, 10.47, 3.82], [3.01, 11.97, 0.06], [3.61, 12.16, 10.93], [4.58, 13.02, 4.51], [6.59, 8.55, 8.37], [7.62, 3.51, 11.77], [2.42, 4.84, 10.16], [0.76, 1.5, 10.71], [7.71, 4.44, 3.72], [2.65, 2.51, 9.45], [3.81, 5.14, 12.11], [6.53, 3.47, 7.83], [2.98, 6.09, 8.21], [4.56, 1.17, 11.02], [12.21, 3.13, 10.39], [10.13, 3.18, 8.97], [1.35, 2.13, 13.01], [9.41, 4.01, 0.1], [13.28, 3.74, 0.95], [6.42, 0.86, 0.97], [6.2, 5.18, 12.76]], "Se": [[2.12, 7.96, 4.27], [0.58, 7.52, 0.61], [7.97, 10.77, 6.09], [11.42, 6.11, 3.35], [4.74, 7.09, 1.8], [2.55, 9.7, 0.6], [9.85, 11.72, 11.89], [6.87, 0.63, 4.75], [10.38, 0.08, 5.21], [1.25, 5.43, 6.74], [3.25, 9.96, 7.3], [10.37, 7.65, 10.42], [12.93, 1.21, 7.71], [6.36, 10.14, 13.24], [7.91, 8.18, 3.05], [4.92, 8.27, 10.37], [0.95, 11.63, 5.04], [4.08, 3.72, 5.26], [7.21, 11.3, 9.33], [11.3, 10.61, 8.27], [7.6, 7.07, 12.27], [5.69, 7.22, 6.12], [0.91, 8.79, 10.44], [9.24, 0.89, 8.62], [10.27, 3.83, 6.53], [9.4, 7.34, 6.64], [9.03, 11.74, 2.46], [11.02, 2.37, 12.42], [10.5, 8.82, 0.52], [11.56, 9.67, 4.34], [13.23, 3.18, 4.57], [1.8, 4.68, 2.42]]}}, "density": {"method": "The volume that VASP's r²SCAN+rVV10 gave after the learned potential's quench.", "known_error": "It was about 4% under the measured density in 32 chalcogenide glasses and films.", "g_per_cm3": 5.07}, "thermal_conductivity": {"method": "Calculated by the harmonic theory of Allen and Feldman, in r²SCAN+rVV10 without spin, by our plane-wave PAW DFT code. That relaxed the cell's atoms again at its volume, to 0.003 eV/Å, and found its force constants by perturbation theory, at 420 eV and Γ. They were interpolated to 4×4×4 wavevectors, with the long-ranged forces of the Born charges. A mode's diffusivity sums its couplings to the others by the heat flux, and we gave that sum's delta function a Gaussian's standard deviation of 0.54 meV, which is four spacings of the lower half of the modes. The modes have Bose–Einstein statistics, and the structure is frozen at every temperature. Anharmonicity, the long free paths of sound waves, any electrons' heat and a film's interfaces are left out.", "known_error": "It usually reads low, and it failed its check on changes. For about 35 chalcogenide glasses and films at room temperature, it gave a median of about 0.75 of the measured value, and 0.6 to 1.15 for eight in ten. Most bulk selenides read about 0.7, as did Ge₂Sb₂Te₅, the best-measured film, while one laboratory's films and two Te-rich glasses mostly read high. It followed the changes among bulk Ge–Ga–Se glasses, but among like tellurides it did worse than assuming none. Other temperatures are unchecked, and many such glasses soften or crystallise below 600 K.", "at_300_k_w_per_m_k": 0.312, "along_x_y_and_z_at_300_k_w_per_m_k": [0.329, 0.299, 0.307], "by_temperature_w_per_m_k": {"100 K": 0.26, "150 K": 0.289, "200 K": 0.302, "250 K": 0.308, "300 K": 0.312, "400 K": 0.316, "500 K": 0.317, "600 K": 0.318}}, "dielectric_response": {"method": "Perturbation theory in r²SCAN+rVV10 by our DFT code, on one shifted k-point, with the ions' part from the harmonic modes at Γ. One soft mode can dominate that part in a cell.", "known_error": "These weren't checked against measurements, and defect levels in a quenched cell's gap can inflate them. In 99 chalcogenide cells the electronic constant was a median 6% above that of a method in VASP, and the static one 9%. In this cell, the program warned that the k-points may be too few for this response.", "electronic_dielectric_constant": 14.8, "static_dielectric_constant": 19.8, "mean_born_charges_e": {"Ga": 2.4, "Ge": 0.24, "Se": -2.38}}, "run_times": ["r²SCAN+rVV10 relaxation, perturbation theory with a field and Allen–Feldman sums in our DFT code (97 atoms): 1,056 s on 16 vCPUs (AMD EPYC)."]}